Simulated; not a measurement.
{"formula": "Ca3IrO6", "space_group": "R-3", "property": "Raman spectrum", "method": {"name": "harmonic modes at Γ, from force constants by displacements in r²SCAN, and Raman tensors by perturbation theory in PBEsol, with Placzek's formula for a powder's areas at 532 nm and 300 K, off resonance", "program": "The DFT code, with our own scripts for the modes, their symmetries and their areas", "known_error": "In our tests on 11 magnets with a gap, ten of them with a U, half of 62 measured Raman lines were met within 1.2%, and nine in ten within 3.8%."}, "notes": ["Strongest means of largest area. Widths aren't calculated, and a narrow line may stand taller.", "At third order the DFT code takes a magnet only in a GGA without a U, whose gap is usually far too narrow, and the response may then be several times too large. So the lines' areas, the permittivity and any longitudinal frequency are unsettled, and nothing that rests on them counts as a value.", "Only a few kinds of bond are examined in naming a mode's motion, so it may also stretch others.", "Scattering by magnons is left out.", "The values leave out spin–orbit coupling.", "The remaining notes are on the crystal's structure and ground state.", "With spin–orbit coupling a gap in r²SCAN is usually too narrow, so it needn't be nearer the real one than the gap without.", "The magnetic orders were compared without spin–orbit coupling, which is strong on Ir, and can change which is lowest.", "r²SCAN can choose the wrong magnetic order, or give one to a crystal that really has none."], "caution": "Some of these results are doubtful; see the notes after them.", "values": {"lines_allowed_by_symmetry": 18, "strongest_line_cm-1": null, "strongest_line_percent_of_area": null, "strongest_line_efficiency_1e-9_per_cm_per_sr": null, "total_efficiency_1e-9_per_cm_per_sr": null, "lines": [{"frequency_cm-1": 185, "symmetry": "Ag", "area_percent_of_strongest": null, "kinetic_energy_and_motion": "Ca 91%"}, {"frequency_cm-1": 186, "symmetry": "Eg", "area_percent_of_strongest": null, "kinetic_energy_and_motion": "Ca 86%"}, {"frequency_cm-1": 199, "symmetry": "Ag", "area_percent_of_strongest": null, "kinetic_energy_and_motion": "Ca 75%, O 25%"}, {"frequency_cm-1": 219, "symmetry": "Eg", "area_percent_of_strongest": null, "kinetic_energy_and_motion": "O 55%, Ca 45%"}, {"frequency_cm-1": 227, "symmetry": "Eg", "area_percent_of_strongest": null, "kinetic_energy_and_motion": "O 71%, Ca 29%; turns IrO₆ groups"}, {"frequency_cm-1": 236, "symmetry": "Ag", "area_percent_of_strongest": null, "kinetic_energy_and_motion": "O 66%, Ca 34%; turns IrO₆ groups"}, {"frequency_cm-1": 259, "symmetry": "Eg", "area_percent_of_strongest": null, "kinetic_energy_and_motion": "O 60%, Ca 40%; turns IrO₆ groups"}, {"frequency_cm-1": 291, "symmetry": "Eg", "area_percent_of_strongest": null, "kinetic_energy_and_motion": "Ca 91%"}, {"frequency_cm-1": 292, "symmetry": "Ag", "area_percent_of_strongest": null, "kinetic_energy_and_motion": "O 51%, Ca 49%"}, {"frequency_cm-1": 320, "symmetry": "Ag", "area_percent_of_strongest": null, "kinetic_energy_and_motion": "O 61%, Ca 39%; turns IrO₆ groups"}, {"frequency_cm-1": 392, "symmetry": "Ag", "area_percent_of_strongest": null, "kinetic_energy_and_motion": "O 94%; bends IrO₆ groups"}, {"frequency_cm-1": 399, "symmetry": "Ag", "area_percent_of_strongest": null, "kinetic_energy_and_motion": "O 95%; bends IrO₆ groups"}, {"frequency_cm-1": 404, "symmetry": "Eg", "area_percent_of_strongest": null, "kinetic_energy_and_motion": "O 97%; bends IrO₆ groups"}, {"frequency_cm-1": 441, "symmetry": "Eg", "area_percent_of_strongest": null, "kinetic_energy_and_motion": "O 96%; bends IrO₆ groups"}, {"frequency_cm-1": 568, "symmetry": "Eg", "area_percent_of_strongest": null, "kinetic_energy_and_motion": "O 99%; stretches Ir–O antisymmetrically"}, {"frequency_cm-1": 621, "symmetry": "Eg", "area_percent_of_strongest": null, "kinetic_energy_and_motion": "O 99%; stretches Ir–O antisymmetrically"}, {"frequency_cm-1": 706, "symmetry": "Ag", "area_percent_of_strongest": null, "kinetic_energy_and_motion": "O 99%; stretches Ir–O symmetrically"}, {"frequency_cm-1": 729, "symmetry": "Ag", "area_percent_of_strongest": null, "kinetic_energy_and_motion": "O 100%; stretches Ir–O symmetrically"}], "optical_modes_by_where_symmetry_allows_them": {"Raman": "9Ag + 9Eg", "infrared": "10Au + 10Eu"}, "mean_electronic_permittivity_in_PBEsol": null}, "structure": {"cell": {"a": 9.363, "c": 10.912}, "sites": [["Ca", "18f", 0.042, 0.2697, 0.204], ["Ir", "3a", 0, 0, 0], ["Ir", "3b", 0, 0, 0.5], ["O", "18f", 0.027, 0.1786, 0.8956], ["O", "18f", 0.027, 0.1861, 0.4034]], "relaxed_in": "r²SCAN", "starting_structure": "a calculated one from the Open Quantum Materials Database"}, "ground_state": {"method": "r²SCAN", "program": "dft", "energy_above_hull_meV_per_atom": 0, "magnetic_order": "ferrimagnetic"}, "notes_on_the_results": {"notes": ["By the unsettled areas, the line of largest area, at 706 cm⁻¹ and of symmetry Ag, has an efficiency of 17155 × 10⁻⁹ per cm and steradian, and 28% of the area of all the lines. Together, they have 60458 × 10⁻⁹ per cm and steradian.", "In the vibration at 706 cm⁻¹, with the largest move of an atom taken as 0.1 Å, the first-order changes of length include −0.05 to +0.10 Å for Ir–O (1.93 to 1.94 Å long) and −0.09 to +0.04 Å for Ca–O (2.29 to 2.42 Å long, and changing most at 2.29).", "For the three strongest lines by the unsettled areas, the sites with at least 15% of the kinetic energy are: O2 (82%) and O1 (17%) in the Ag line at 706 cm⁻¹; O1 (83%) and O2 (17%) in the Ag line at 729 cm⁻¹; Ca (49%), O1 (33%) and O2 (18%) in the Ag line at 292 cm⁻¹. An element's sites are numbered in the structure's order.", "With a least direct gap of only 0.53 eV in PBEsol, the Raman strengths are rough, and in our test a gap of 1.2 eV gave ZnO the wrong strongest line. They grow fast as a gap narrows, so any error in the gap shows in them, and a laser of 2.33 eV that is near the real gap, or above it, gives other strengths, by resonance.", "A separate calculation of its harmonic spectrum, by frozen waves, found no imaginary mode at its own wavevectors.", "The remaining notes are on the crystal's structure and ground state.", "Its opposed Ir moments are equal, as in an antiferromagnet, and it counts as ferrimagnetic only because no symmetry relates their sites.", "Without a U, the gap in r²SCAN of a compound with moments on an open d shell can be several times too narrow."]}, "run_times": {"this_property": ["r²SCAN finite-difference Γ-point phonons with their ground state (20 atoms, 81 k-points, spin-polarised): 10 min on 16 vCPUs (AMD EPYC).", "PBEsol single point (20 atoms, 54 k-points, spin-polarised): 16 s on 4 vCPUs (AMD EPYC).", "PBEsol single point (20 atoms, 128 k-points, spin-polarised): 9 s on 16 vCPUs (AMD EPYC).", "PBEsol DFPT Raman tensors and χ⁽²⁾ with their ground state (20 atoms, 4×4×4 k-mesh, 6×6×6 k-mesh for the field's response in a reduced basis, spin-polarised): 28 min on 16 vCPUs (AMD EPYC).", "PBEsol single point with band energies, 2 runs (20 atoms, 128 k-points, spin-polarised): 15 s (bands at 13 k-points) and 21 s (bands at 78 k-points) on 16 vCPUs (AMD EPYC).", "Together these used 10 vCPU-hours."]}}